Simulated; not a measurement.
{"series": "Responses to fields and strains: Fluorite oxides with 1 Se on anion sites, in a cell of 32 formula units, stress-free", "what_changes": "the host", "about": "These values are gathered from the members' own records, and the series may have further members that aren't given here. A pair of members is compared in the methods that have both. The methods disagree on it if two put it in opposite orders, each by more than any stated margin, and it's otherwise too close to tell if one is within that margin. Signs are counted likewise. A percentage is null where the mean size is within the margin. Agreement between methods doesn't show that they're right.", "quantities": [{"quantity": "the polar phase's mean static permittivity", "methods_and_checks": ["DFT, for one domain at 0 K, from structures that the learned potential PET-MAD proposed. Each functional has its own relaxations. Against measurements, the static permittivity of stress-free cells in r²SCAN+rVV10 had errors of −31 to +145% (8 values) in HfO2 and its alloys and −11 to +27% (6 values) in ZrO2 and its alloys."], "members": [{"member": "Hf0.5Zr0.5O2", "r²SCAN+rVV10": 23.6, "r²SCAN": 24.4, "PBEsol": 24.9, "LDA": 23.3, "HSE06": 23.5}, {"member": "HfO2", "r²SCAN+rVV10": 21.7, "r²SCAN": 22.5, "PBEsol": 23.1, "LDA": 21.8, "HSE06": 21.7}, {"member": "ZrO2", "r²SCAN+rVV10": 25.8, "r²SCAN": 26.8, "PBEsol": 27.1, "LDA": 25.2, "HSE06": 25.7}], "agreement": {"margin": 0.3, "all methods": {"on_each_member's_sign": {"agree": 3, "disagree": 0}, "on_each_pair's_order": {"agree": 3, "disagree": 0}}, "r²SCAN against r²SCAN+rVV10": {"on_each_member's_sign": {"agree": 3, "disagree": 0}, "on_each_pair's_order": {"agree": 3, "disagree": 0}, "mean_difference": 0.867, "mean_absolute_difference_as_percent_of_the_mean_size": 3.7, "mean_absolute_difference_in_changes_between_members_as_percent_of_their_mean_size": 4.9}, "PBEsol against r²SCAN+rVV10": {"on_each_member's_sign": {"agree": 3, "disagree": 0}, "on_each_pair's_order": {"agree": 3, "disagree": 0}, "mean_difference": 1.33, "mean_absolute_difference_as_percent_of_the_mean_size": 5.6, "mean_absolute_difference_in_changes_between_members_as_percent_of_their_mean_size": 2.4}, "LDA against r²SCAN+rVV10": {"on_each_member's_sign": {"agree": 3, "disagree": 0}, "on_each_pair's_order": {"agree": 3, "disagree": 0}, "mean_difference": -0.267, "mean_absolute_difference_as_percent_of_the_mean_size": 1.4, "mean_absolute_difference_in_changes_between_members_as_percent_of_their_mean_size": 17.1}, "HSE06 against r²SCAN+rVV10": {"on_each_member's_sign": {"agree": 3, "disagree": 0}, "on_each_pair's_order": {"agree": 3, "disagree": 0}, "mean_difference": -0.0667, "mean_absolute_difference_as_percent_of_the_mean_size": 0.3, "mean_absolute_difference_in_changes_between_members_as_percent_of_their_mean_size": 2.4}}}, {"quantity": "the polar phase's e33, in C/m²", "methods_and_checks": ["DFT, for one domain at 0 K, from structures that the learned potential PET-MAD proposed. Each functional has its own relaxations. Signs are for an axis along the polarisation, as counted from the fluorite structure. This quantity wasn't checked against measurements in HfO2 or ZrO2."], "members": [{"member": "Hf0.5Zr0.5O2", "r²SCAN+rVV10": -1.42, "r²SCAN": -1.31, "PBEsol": -1.33, "LDA": -1.49, "HSE06": -1.32}, {"member": "HfO2", "r²SCAN+rVV10": -1.45, "r²SCAN": -1.35, "PBEsol": -1.37, "LDA": -1.49, "HSE06": -1.39}, {"member": "ZrO2", "r²SCAN+rVV10": -1.68, "r²SCAN": -1.53, "PBEsol": -1.56, "LDA": -1.77, "HSE06": -1.5}], "agreement": {"margin": 0.015, "all methods": {"on_each_member's_sign": {"agree": 3, "disagree": 0}, "on_each_pair's_order": {"agree": 2, "disagree": 0, "too_close_to_tell": 1}}, "r²SCAN against r²SCAN+rVV10": {"on_each_member's_sign": {"agree": 3, "disagree": 0}, "on_each_pair's_order": {"agree": 3, "disagree": 0}, "mean_difference": 0.12, "mean_absolute_difference_as_percent_of_the_mean_size": 7.9, "mean_absolute_difference_in_changes_between_members_as_percent_of_their_mean_size": 19.2}, "PBEsol against r²SCAN+rVV10": {"on_each_member's_sign": {"agree": 3, "disagree": 0}, "on_each_pair's_order": {"agree": 3, "disagree": 0}, "mean_difference": 0.0967, "mean_absolute_difference_as_percent_of_the_mean_size": 6.4, "mean_absolute_difference_in_changes_between_members_as_percent_of_their_mean_size": 15.4}, "LDA against r²SCAN+rVV10": {"on_each_member's_sign": {"agree": 3, "disagree": 0}, "on_each_pair's_order": {"agree": 2, "disagree": 0, "too_close_to_tell": 1}, "mean_difference": -0.0667, "mean_absolute_difference_as_percent_of_the_mean_size": 4.4, "mean_absolute_difference_in_changes_between_members_as_percent_of_their_mean_size": 19.2}, "HSE06 against r²SCAN+rVV10": {"on_each_member's_sign": {"agree": 3, "disagree": 0}, "on_each_pair's_order": {"agree": 3, "disagree": 0}, "mean_difference": 0.113, "mean_absolute_difference_as_percent_of_the_mean_size": 7.5, "mean_absolute_difference_in_changes_between_members_as_percent_of_their_mean_size": 46.2}}}, {"quantity": "the polar phase's d33 with its plane clamped, in pm/V", "methods_and_checks": ["DFT, for one domain at 0 K, from structures that the learned potential PET-MAD proposed. Each functional has its own relaxations. Signs are for an axis along the polarisation, as counted from the fluorite structure. This quantity wasn't checked against measurements in HfO2 or ZrO2."], "members": [{"member": "Hf0.5Zr0.5O2", "r²SCAN+rVV10": -3.76, "r²SCAN": -3.44, "PBEsol": -3.67, "LDA": -3.96, "HSE06": -3.4}, {"member": "HfO2", "r²SCAN+rVV10": -3.74, "r²SCAN": -3.48, "PBEsol": -3.7, "LDA": -3.89, "HSE06": -3.54}, {"member": "ZrO2", "r²SCAN+rVV10": -4.73, "r²SCAN": -4.28, "PBEsol": -4.53, "LDA": -5.0, "HSE06": -4.03}], "agreement": {"margin": 0.05, "all methods": {"on_each_member's_sign": {"agree": 3, "disagree": 0}, "on_each_pair's_order": {"agree": 2, "disagree": 1}}, "r²SCAN against r²SCAN+rVV10": {"on_each_member's_sign": {"agree": 3, "disagree": 0}, "on_each_pair's_order": {"agree": 2, "disagree": 0, "too_close_to_tell": 1}, "mean_difference": 0.343, "mean_absolute_difference_as_percent_of_the_mean_size": 8.4, "mean_absolute_difference_in_changes_between_members_as_percent_of_their_mean_size": 19.2}, "PBEsol against r²SCAN+rVV10": {"on_each_member's_sign": {"agree": 3, "disagree": 0}, "on_each_pair's_order": {"agree": 2, "disagree": 0, "too_close_to_tell": 1}, "mean_difference": 0.11, "mean_absolute_difference_as_percent_of_the_mean_size": 2.7, "mean_absolute_difference_in_changes_between_members_as_percent_of_their_mean_size": 16.2}, "LDA against r²SCAN+rVV10": {"on_each_member's_sign": {"agree": 3, "disagree": 0}, "on_each_pair's_order": {"agree": 2, "disagree": 0, "too_close_to_tell": 1}, "mean_difference": -0.207, "mean_absolute_difference_as_percent_of_the_mean_size": 5.1, "mean_absolute_difference_in_changes_between_members_as_percent_of_their_mean_size": 12.1}, "HSE06 against r²SCAN+rVV10": {"on_each_member's_sign": {"agree": 3, "disagree": 0}, "on_each_pair's_order": {"agree": 2, "disagree": 0, "too_close_to_tell": 1}, "mean_difference": 0.42, "mean_absolute_difference_as_percent_of_the_mean_size": 10.3, "mean_absolute_difference_in_changes_between_members_as_percent_of_their_mean_size": 50.5}}}, {"quantity": "the tetragonal phase's mean static permittivity", "methods_and_checks": ["DFT, for one domain at 0 K, from structures that the learned potential PET-MAD proposed. Each functional has its own relaxations. Against measurements, the static permittivity of stress-free cells in r²SCAN+rVV10 had errors of −31 to +145% (8 values) in HfO2 and its alloys and −11 to +27% (6 values) in ZrO2 and its alloys."], "members": [{"member": "Hf0.5Zr0.5O2", "note": "In every method the tetragonal cell has distorted with the cell's own period, and only 56 to 69% of the Hf and Zr that could have eight bonds keep them. That can halve its permittivity.", "r²SCAN+rVV10": 63.7, "PBEsol": 56.4, "LDA": 43.6}, {"member": "HfO2", "note": "In every method the tetragonal cell has distorted with the cell's own period, and only 22 to 47% of the Hf and Zr that could have eight bonds keep them. That can halve its permittivity. In r²SCAN+rVV10 the tetragonal cell would deform if it were wholly free, so its permittivity is only that of a held cell. The other methods weren't tested for that.", "PBEsol": 26.9, "LDA": 32.1}, {"member": "ZrO2", "note": "In every method the tetragonal cell has distorted with the cell's own period, and only 72 to 78% of the Hf and Zr that could have eight bonds keep them. That can halve its permittivity. In r²SCAN+rVV10 the tetragonal cell would deform if it were wholly free, so its permittivity is only that of a held cell. The other methods weren't tested for that. The tetragonal phase's ions don't respond linearly to fields of ±1 MV/cm in r²SCAN+rVV10, so its linear values may hold only for much smaller ones.", "PBEsol": 61.9, "LDA": 63.0}]}, {"quantity": "the monoclinic phase's mean static permittivity", "methods_and_checks": ["DFT, for one domain at 0 K, from structures that the learned potential PET-MAD proposed. Each functional has its own relaxations. Against measurements, the static permittivity of stress-free cells in r²SCAN+rVV10 had errors of −31 to +145% (8 values) in HfO2 and its alloys and −11 to +27% (6 values) in ZrO2 and its alloys."], "members": [{"member": "Hf0.5Zr0.5O2", "r²SCAN+rVV10": 19.4, "r²SCAN": 19.9, "PBEsol": 20.4, "LDA": 19.3, "HSE06": 19.1}, {"member": "HfO2", "r²SCAN+rVV10": 18.1, "r²SCAN": 18.6, "PBEsol": 19.2, "LDA": 18.3, "HSE06": 17.8}, {"member": "ZrO2", "r²SCAN+rVV10": 20.8, "r²SCAN": 21.3, "PBEsol": 21.8, "LDA": 20.5, "HSE06": 20.4}], "agreement": {"margin": 0.2, "all methods": {"on_each_member's_sign": {"agree": 3, "disagree": 0}, "on_each_pair's_order": {"agree": 3, "disagree": 0}}, "r²SCAN against r²SCAN+rVV10": {"on_each_member's_sign": {"agree": 3, "disagree": 0}, "on_each_pair's_order": {"agree": 3, "disagree": 0}, "mean_difference": 0.5, "mean_absolute_difference_as_percent_of_the_mean_size": 2.6, "mean_absolute_difference_in_changes_between_members_as_percent_of_their_mean_size": 0.0}, "PBEsol against r²SCAN+rVV10": {"on_each_member's_sign": {"agree": 3, "disagree": 0}, "on_each_pair's_order": {"agree": 3, "disagree": 0}, "mean_difference": 1.03, "mean_absolute_difference_as_percent_of_the_mean_size": 5.3, "mean_absolute_difference_in_changes_between_members_as_percent_of_their_mean_size": 3.7}, "LDA against r²SCAN+rVV10": {"on_each_member's_sign": {"agree": 3, "disagree": 0}, "on_each_pair's_order": {"agree": 3, "disagree": 0}, "mean_difference": -0.0667, "mean_absolute_difference_as_percent_of_the_mean_size": 1.0, "mean_absolute_difference_in_changes_between_members_as_percent_of_their_mean_size": 18.5}, "HSE06 against r²SCAN+rVV10": {"on_each_member's_sign": {"agree": 3, "disagree": 0}, "on_each_pair's_order": {"agree": 3, "disagree": 0}, "mean_difference": -0.333, "mean_absolute_difference_as_percent_of_the_mean_size": 1.7, "mean_absolute_difference_in_changes_between_members_as_percent_of_their_mean_size": 3.7}}}]}